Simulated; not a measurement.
{"formula": "LaRh2IrB", "space_group": "P4/mmm", "property": "Bader charges", "method": {"name": "r²SCAN, with Bader's analysis of the density", "program": "our DFT code", "known_error": "In our tests on over 100 crystals, our DFT code's and VASP's mean charges of an element differed by 0.01 e in the median, and by about 0.3 e at most, in perchlorates, where our DFT code's match a calculation with all the electrons."}, "notes": ["A Bader charge is not an oxidation state: in a salt it's usually smaller, and in an alloy it also counts how the atoms share the space.", "Our own script averages the atoms' charges, and gives any maximum of the density on a bond between two like atoms of a non-metal or metalloid to those atoms.", "Electrons between the atoms, as in an electride, count as an atom's unless the density has a maximum there.", "The values leave out spin–orbit coupling."], "caution": "The crystal's structure or ground state is in some doubt; see the notes after the results.", "structure": {"cell": {"a": 4.299, "c": 4.214}, "sites": [["La", "1a", 0, 0, 0], ["Rh", "2e", 0, 0.5, 0.5], ["Ir", "1c", 0.5, 0.5, 0], ["B", "1d", 0.5, 0.5, 0.5]], "relaxed_in": "r²SCAN", "starting_structure": "a calculated one from the Alexandria database"}, "values": {"mean_charges_e": {"La": 1.53, "Rh": -0.36, "Ir": -0.72, "B": -0.09}, "mean_basin_volumes_Å3": {"La": 17.8, "Rh": 16.9, "Ir": 19.4, "B": 6.8}}, "ground_state": {"method": "r²SCAN", "program": "our DFT code", "energy_above_hull_meV_per_atom": 44, "magnetic_order": "ferromagnetic", "kind_of_order_is_decided_in_this_method": false}, "notes_on_the_results": {"notes": ["The remaining notes are on the crystal's structure and ground state.", "The magnetic order is undecided, since the lowest states are too close to rank with confidence. DFT often gives a metal weak moments that the real one lacks, so this one's may not be real.", "The moments vanish in a run with spin–orbit coupling, so the magnetic order that is given may exist only without it."]}, "run_times": {"this_property": ["Our DFT code, r²SCAN single point with Bader charges (5 atoms, 1,024 k-points, spin-polarised): 38 s on 4 vCPUs (AMD EPYC)."]}}